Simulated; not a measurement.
{"title": "AsH₃(g) → AsH₂* + H*, at the two atoms of one dimer (bare Ge and bare Ge) on otherwise Cl-covered Ge(001)-2×1", "sort": "dissociative adsorption", "process": "epitaxy on Ge from the vapour, or its doping, pretreatment or contamination", "equation": "AsH₃(g) → AsH₂* + H*", "surface": "Cl-covered Ge(001)-2×1: rows of dimers, eight to a cell. Each dangling bond bears Cl, except at the reacting site. The site is the two atoms of one dimer (Ge and Ge), which are bare. What it costs to uncover a site isn't counted. In the equation, * marks a group on the surface.", "molecules": ["arsine"], "series": [{"series": "dissociative adsorption, as the cover of the other sites changes (reaction: AsH₃(g) → AsH₂* + H*; crystal: Ge; face: (001)-2×1; at the two atoms of one dimer (bare Ge and bare Ge))", "what_changes": "the cover of the other sites", "here": "Cl"}, {"series": "dissociative adsorption, as the crystal changes (reaction: AsH₃(g) → AsH₂* + H*; face: (001)-2×1; cover of the other sites: Cl; site: the two atoms of one dimer)", "what_changes": "the crystal", "here": "Ge, at the two atoms of one dimer (bare Ge and bare Ge)"}, {"series": "dissociative adsorption, as the reaction changes (crystal: Ge; face: (001)-2×1; cover of the other sites: Cl; at the two atoms of one dimer (bare Ge and bare Ge))", "what_changes": "the reaction", "here": "AsH₃(g) → AsH₂* + H*"}], "method": {"slab": "The slab has 7 atomic layers, and was built at the bulk's r²SCAN+rVV10 lattice constants. Its lowest two layers are held, as is the underside's ending of H. The top's reconstruction and cover were chosen, and weren't tested against others. For this record DFT relaxed all but the 64 held atoms of the slab's 158 (Ge₁₁₂H₃₂Cl₁₄), in a periodic cell of 16.00 by 16.00 Å at 90° (2.56 nm²) that is 25 Å high.", "dft": "Plane-wave PAW DFT in our DFT code, with a cutoff of 510 eV (around which the plane waves fade out), the single k-point (0.25, 0.25), Gaussian smearing of 0.02 eV and a dipole correction. Each gas is one molecule in a box, at the same cutoff. Structures were converged on r²SCAN+rVV10's own forces, to 0.03 eV/Å unless a doubt says otherwise, by our optimiser, in which a learned potential only chooses the next point. Each energy is then a single point with a search for lower electronic states, magnetic ones included. The values in HSE06-D3(BJ), rev-vdW-DF2 and RPBE are such single points on r²SCAN+rVV10's structures, and not those methods' own minima or saddles. RPBE has no dispersion term, so can put a state that dispersion binds, as it does a large adsorbed molecule, far too high.", "search": "Paths were searched with the potential PET-MAD (PET-MAD-S 1.6, learned from r²SCAN without spin), with D3(BJ) added. From 2 choices of reacting atoms it relaxed 112 poses with the bonds half made, tried to climb from 16 of them to saddles, and drove the bonds from 10 other starts, and found 25 paths, repeats included. 3 of the lowest paths were then tried in DFT. The record gives one that runs downhill from the gas if there is one, and otherwise the lowest, preferring those without side reactions. Each saddle has a negative curvature in DFT, and was followed down on both sides. A lower path, or another reaction altogether, may exist. Any barrier between the gas and the path's start wasn't searched for in DFT.", "clusters": "A value “on a cluster” is the slab's in HSE06-D3(BJ), plus the named method's less HSE06-D3(BJ)'s on H15AsGe9, which is cut from each structure around the reacting atoms, with H on its 12 cut bonds. A gas is its own cluster. Those runs are our DFT code's, all-electron and scalar-relativistic, with the functionals in x2c-TZVPPall with added diffuse functions, and with no counterpoise correction. Whatever the cluster leaves out, such as most of a molecule's binding by dispersion, stays the hybrid's. As a test of the cut, the change from r²SCAN+rVV10 to HSE06-D3(BJ) in the barrier differs by 0.03 eV between cluster and slab, or 4% of that value.", "zero_point_terms": "They are harmonic, from the vibrations of 10 atoms at and around the reacting bonds, with all the others held. Each is for r²SCAN+rVV10's own states, and needn't suit a method whose value is between others.", "warnings": "The optimiser's points go through the program's interface for dynamics, which can warn of a trajectory's energy whenever the search jumps to an unrelated structure. A real change of electronic state at a given structure shows against its single point, and is then listed as a doubt."}, "known_errors": ["This sort of step missed our check against measurements. Against 3 measured activation energies of hydrides' and HCl's sticking on Si(001) and Ge(001), with zero-point terms added and the lowest of our mechanisms for each, r²SCAN+rVV10 was off by 0.33 eV on average (98% of their mean size), and too low in each. On the same structures the error was 0.26 eV (77%) in HSE06-D3(BJ), 0.21 eV (62%) in rev-vdW-DF2, 0.19 eV (57%) in RPBE. An apparent activation energy of sticking is only a rough measure of the saddle's energy from the gas.", "In 94 random steps of this kind, a second search with two to four times the tries found a path more than 0.1 eV lower, or one with no barrier, in 6, where barriers averaged 1.0 eV. Six slower ones hadn't ended, and neither search can find a mechanism that wasn't among its routes.", "On our structures, mostly of non-metals, VASP's single points repeated 133 of r²SCAN+rVV10's barriers to 0.008 eV on average (1% of their mean size), and 159 reaction energies to 0.012 eV (1%). A finer k-mesh moved such values by under 0.01 eV on average (under 1%), and by 0.17 eV at most.", "Energies are electronic ones, extrapolated to no smearing, with no zero-point, thermal or entropy terms and no spin–orbit coupling. They hold for this slab and coverage, and the slab's size wasn't varied for this case."], "reacting_bonds": {"site_and_mechanism": "AsH₂ goes to a surface Ge atom and H to the other", "bonds_to_form": ["As159–Ge11", "H160–Ge12"], "bonds_to_break": ["As159–H160"]}, "outcome": "One saddle was found on the path.", "values": [{"quantity": "barrier", "definition": "The energy of the saddle less that of the path's start.", "eV": {"r²SCAN+rVV10": 0.83, "HSE06-D3(BJ)": 0.93, "rev-vdW-DF2": 0.89, "RPBE": 0.86, "ωB97M-V on a cluster": 1.2}, "agreement": "The slab's 3 methods with dispersion span 0.10 eV, or 12% of r²SCAN+rVV10's value.", "zero_point_term_to_add_eV": {"r²SCAN+rVV10": -0.1}}, {"quantity": "saddle's energy from the gas", "definition": "The energy of the saddle less that of the reactants apart. It's negative where the saddle lies below the gas's level.", "eV": {"r²SCAN+rVV10": -0.44, "HSE06-D3(BJ)": -0.5, "rev-vdW-DF2": -0.18, "RPBE": 0.31, "ωB97M-V on a cluster": -0.15}, "agreement": "The slab's 3 methods with dispersion agree on the sign, and span 0.32 eV, or 73% of r²SCAN+rVV10's value. RPBE, without dispersion, has the opposite sign to r²SCAN+rVV10.", "zero_point_term_to_add_eV": {"r²SCAN+rVV10": -0.02}}, {"quantity": "reverse barrier", "definition": "The energy of the saddle less that of the path's end.", "eV": {"r²SCAN+rVV10": 1.52, "HSE06-D3(BJ)": 1.55, "rev-vdW-DF2": 1.36, "RPBE": 1.37, "ωB97M-V on a cluster": 1.89}, "agreement": "The slab's 3 methods with dispersion span 0.19 eV, or 12% of r²SCAN+rVV10's value.", "zero_point_term_to_add_eV": {"r²SCAN+rVV10": -0.07}}, {"quantity": "adsorption energy", "definition": "The energy of the path's start less that of the reactants apart. It's negative where the gas binds. In that state Ge11–As159 formed already, though none of the step's bonds has parted. Only places near the reacting sites were searched.", "eV": {"r²SCAN+rVV10": -1.27, "HSE06-D3(BJ)": -1.43, "rev-vdW-DF2": -1.08, "RPBE": -0.55, "ωB97M-V on a cluster": -1.35}, "agreement": "The slab's 3 methods with dispersion agree on the sign, and span 0.35 eV, or 28% of r²SCAN+rVV10's value. RPBE, without dispersion, has the same sign as r²SCAN+rVV10.", "zero_point_term_to_add_eV": {"r²SCAN+rVV10": 0.08}}, {"quantity": "reaction energy", "definition": "The energy of the path's end less that of the reactants apart. It's negative where the step releases energy. The product is the minimum in which this path ends, and may not be the lowest.", "eV": {"r²SCAN+rVV10": -1.96, "HSE06-D3(BJ)": -2.06, "rev-vdW-DF2": -1.54, "RPBE": -1.06, "ωB97M-V on a cluster": -2.04}, "agreement": "The slab's 3 methods with dispersion agree on the sign, and span 0.52 eV, or 27% of r²SCAN+rVV10's value. RPBE, without dispersion, has the same sign as r²SCAN+rVV10.", "zero_point_term_to_add_eV": {"r²SCAN+rVV10": 0.05}}], "rate_constants": {"about": "log₁₀ of rates in s⁻¹ over one saddle at one site, by harmonic transition-state theory. Each takes its method's energies, and r²SCAN+rVV10's quantum vibrations of the atoms that the zero-point terms cover, with those under 50 cm⁻¹ raised to that. The spread is that of the methods with dispersion. It isn't the whole error, since tunnelling, other paths, anharmonic motion and the other atoms' entropy are left out. None is given where a barrier is too low for the theory, or from a molecule that the method binds by under 3kT. They haven't been checked against measurements, and aren't rates of growth or etching.", "tables": [{"of": "From the gas over the saddle. It's for a free site and an ideal gas at 1 Torr, and holds while adsorbed molecules mostly desorb again. None is given where they would mostly fill the site.", "rates": [{"celsius": 300, "log10_per_second": {"r²SCAN+rVV10": null, "HSE06-D3(BJ)": null, "rev-vdW-DF2": 3.5, "RPBE": -0.9, "ωB97M-V on a cluster": null}}, {"celsius": 400, "log10_per_second": {"r²SCAN+rVV10": null, "HSE06-D3(BJ)": null, "rev-vdW-DF2": 3.3, "RPBE": -0.4, "ωB97M-V on a cluster": 3.0}}, {"celsius": 500, "log10_per_second": {"r²SCAN+rVV10": null, "HSE06-D3(BJ)": null, "rev-vdW-DF2": 3.2, "RPBE": -0.1, "ωB97M-V on a cluster": 2.9}}]}, {"of": "From the path's start over the saddle. The molecule can desorb instead, so this doesn't rank gases by how readily they react.", "rates": [{"celsius": 300, "log10_per_second": {"r²SCAN+rVV10": 6.0, "HSE06-D3(BJ)": 5.1, "rev-vdW-DF2": 5.4, "RPBE": 5.7, "ωB97M-V on a cluster": 2.7}, "spread_in_decades": 3.3}, {"celsius": 400, "log10_per_second": {"r²SCAN+rVV10": 7.0, "HSE06-D3(BJ)": 6.2, "rev-vdW-DF2": 6.5, "RPBE": 6.8, "ωB97M-V on a cluster": 4.2}, "spread_in_decades": 2.8}, {"celsius": 500, "log10_per_second": {"r²SCAN+rVV10": 7.7, "HSE06-D3(BJ)": 7.1, "rev-vdW-DF2": 7.3, "RPBE": 7.5, "ωB97M-V on a cluster": 5.3}, "spread_in_decades": 2.4}]}, {"of": "Backwards from the path's end over the saddle.", "rates": [{"celsius": 300, "log10_per_second": {"r²SCAN+rVV10": -0.2, "HSE06-D3(BJ)": -0.5, "rev-vdW-DF2": 1.2, "RPBE": 1.1, "ωB97M-V on a cluster": -3.5}, "spread_in_decades": 4.7}, {"celsius": 400, "log10_per_second": {"r²SCAN+rVV10": 1.7, "HSE06-D3(BJ)": 1.5, "rev-vdW-DF2": 3.0, "RPBE": 2.8, "ωB97M-V on a cluster": -1.1}, "spread_in_decades": 4.1}, {"celsius": 500, "log10_per_second": {"r²SCAN+rVV10": 3.1, "HSE06-D3(BJ)": 2.9, "rev-vdW-DF2": 4.2, "RPBE": 4.1, "ωB97M-V on a cluster": 0.7}, "spread_in_decades": 3.5}]}]}, "states": {"about": "All of these are r²SCAN+rVV10's, unless a key names another method. An atom's number is its place in the cell, and a bonded neighbour is any atom within about 1.3 times the sum of the covalent radii, which at a saddle can be a mere contact. Energies count from the surface before the step, with any arriving gas far away. An imaginary wavenumber is from DFT's curvature along a direction that the optimiser's model gave, so its size is a lower limit. Stiff vibrations are the harmonic ones above 1300 cm⁻¹, of the atoms around the reacting bonds alone. Bader's charges are left out where their basins were doubtful, and on a slab with covalent bonds between like atoms, where their signs can mislead. Löwdin's are on another scale, and are too positive by the electrons that their orbitals miss, as their mean shows. A slab's gap and edges are those of the whole thin slab at its k-points, surface states and underside included, so they aren't the material's own. Those points omit Γ, so they can overstate even the slab's gap, and serve only to compare states. Where a molecule has no bound empty level, its LUMO is a state of its box. The dipole is the whole cell's, and is positive where its positive end is on top.", "in_order": [{"state": "the surface before the step", "is": "a minimum", "bonded_neighbours_Å": {"Ge11": "Ge23 2.43, Ge27 2.44, Ge12 2.53", "Ge12": "Ge11 2.53, Ge28 2.53, Ge24 2.53"}, "loewdin_charges_e": {"Ge11": 0.26, "Ge12": 0.01, "mean of all atoms": 0.03}, "gap_eV": {"r²SCAN+rVV10": 1.1, "HSE06-D3(BJ)": 1.51}, "band_edges_from_the_vacuum_eV": {"r²SCAN+rVV10": {"highest_filled": -6.46, "lowest_empty": -5.36}, "HSE06-D3(BJ)": {"highest_filled": -6.7, "lowest_empty": -5.19}}, "dipole_e_Å": -1.9}, {"state": "the arriving gas", "is": "a molecule of AsH₃", "lengths_Å": {"As159–H160": 1.52}, "stiff_vibrations_per_cm": [2189, 2204, 2204], "bonded_neighbours_Å": {"As159": "H162 1.52, H161 1.52, H160 1.52", "H160": "As159 1.52"}, "loewdin_charges_e": {"As159": 0.09, "H160": 0.03, "mean of all atoms": 0.04}, "homo_lumo_gap_eV": {"r²SCAN+rVV10": 6.79, "HSE06-D3(BJ)": 6.85}}, {"state": "the path's start", "is": "a minimum", "energy_eV": -1.27, "lengths_Å": {"As159–Ge11": 2.51, "H160–Ge12": 3.98, "As159–H160": 1.49}, "stiff_vibrations_per_cm": [2266, 2298, 2306], "bonded_neighbours_Å": {"Ge11": "Ge23 2.46, Ge27 2.47, Ge12 2.59, As159 2.51", "Ge12": "Ge28 2.53, Ge24 2.53, Ge11 2.59", "As159": "H161 1.49, H160 1.49, H162 1.50, Ge11 2.51", "H160": "As159 1.49"}, "loewdin_charges_e": {"Ge11": 0.06, "Ge12": -0.04, "As159": 0.45, "H160": 0.08, "mean of all atoms": 0.03}, "gap_eV": {"r²SCAN+rVV10": 1.69, "HSE06-D3(BJ)": 2.08}, "dipole_e_Å": -1.42}, {"state": "the saddle", "is": "a saddle", "energy_eV": -0.44, "lengths_Å": {"As159–Ge11": 2.45, "H160–Ge12": 1.97, "As159–H160": 1.72}, "angles_deg": {"H160–As159–Ge11": 81, "As159–H160–Ge12": 122}, "imaginary_wavenumber_per_cm": 868, "stiff_vibrations_per_cm": [2159, 2258], "bonded_neighbours_Å": {"Ge11": "Ge23 2.43, Ge27 2.43, Ge12 2.54, As159 2.45", "Ge12": "Ge24 2.48, Ge28 2.48, Ge11 2.54", "As159": "H162 1.50, H161 1.51, H160 1.72, Ge11 2.45", "H160": "As159 1.72"}, "loewdin_charges_e": {"Ge11": 0.04, "Ge12": -0.06, "As159": 0.3, "H160": 0.07, "mean of all atoms": 0.03}, "gap_eV": {"r²SCAN+rVV10": 1.67, "HSE06-D3(BJ)": 2.04}, "dipole_e_Å": -1.54}, {"state": "the path's end", "is": "a minimum", "energy_eV": -1.96, "lengths_Å": {"As159–Ge11": 2.43, "H160–Ge12": 1.53, "As159–H160": 3.87}, "stiff_vibrations_per_cm": [2090, 2172, 2186], "bonded_neighbours_Å": {"Ge11": "As159 2.43, Ge23 2.45, Ge27 2.46, Ge12 2.50", "Ge12": "H160 1.53, Ge28 2.44, Ge24 2.44, Ge11 2.50", "As159": "H161 1.52, H162 1.52, Ge11 2.43", "H160": "Ge12 1.53"}, "loewdin_charges_e": {"Ge11": 0.09, "Ge12": 0.12, "As159": 0.11, "H160": 0.02, "mean of all atoms": 0.03}, "gap_eV": {"r²SCAN+rVV10": 1.75, "HSE06-D3(BJ)": 2.15}, "dipole_e_Å": -1.77}]}, "structures": {"about": "Positions in Å of the reacting groups and the atoms that hold them, with the vacuum along +z. The slab is periodic in its plane, so two bonded atoms may be printed a cell apart. The minima and saddles are r²SCAN+rVV10's.", "the path's start": "Ge11 8.97 7.98 15.24; Ge12 11.49 8.00 15.84; Ge23 8.12 6.01 14.03; Ge24 11.89 6.17 14.13; Ge27 8.10 9.97 14.08; Ge28 11.88 9.83 14.14; As159 7.82 7.84 17.47; H160 8.66 7.19 18.52; H161 6.53 7.08 17.57; H162 7.47 9.15 18.09", "the saddle": "Ge11 8.85 7.99 15.21; Ge12 11.36 7.99 15.62; Ge23 8.09 5.99 14.05; Ge24 11.89 6.10 14.11; Ge27 8.08 10.00 14.08; Ge28 11.90 9.90 14.13; As159 8.84 7.88 17.66; H160 10.54 7.71 17.39; H161 7.75 7.18 18.44; H162 8.70 9.31 18.12", "the path's end": "Ge11 8.76 7.98 15.44; Ge12 11.26 8.00 15.37; Ge23 8.12 6.04 14.08; Ge24 11.90 6.03 14.07; Ge27 8.11 9.95 14.11; Ge28 11.89 9.97 14.07; As159 8.10 7.80 17.77; H160 11.84 7.99 16.79; H161 6.64 8.00 17.41; H162 8.31 9.30 17.95"}, "run_times": ["relaxations with the learned potential PET-MAD and D3(BJ) (158 atoms): 47 s on 8 vCPUs (AMD EPYC).", "r²SCAN+rVV10 relaxation in our DFT code, with the learned potential PET-MAD choosing the steps, 4 runs (158 to 162 atoms): 88 to 160 s each on 16 vCPUs (AMD EPYC).", "r²SCAN+rVV10 single point in our DFT code, with a search for lower electronic states, 7 runs (158 to 162 atoms): 208 to 769 s each on 16 vCPUs (AMD EPYC, Intel Xeon).", "search for the step's paths with the learned potential PET-MAD and D3(BJ) (162 atoms): 2,450 s on 16 vCPUs (AMD EPYC).", "r²SCAN+rVV10 relaxation of a molecule in our DFT code, with the learned potential PET-MAD choosing the steps (4 atoms): 14 s on 8 vCPUs (AMD EPYC).", "r²SCAN+rVV10 single point of a molecule in our DFT code, with a search for lower electronic states (4 atoms): 15 s on 8 vCPUs (AMD EPYC).", "r²SCAN+rVV10 search for saddles and their ends in our DFT code, with the learned potential PET-MAD choosing the steps (162 atoms): 2,110 s on 16 vCPUs (AMD EPYC).", "rev-vdW-DF2 single point of a molecule in our DFT code, with a search for lower electronic states (4 atoms): 11 s on 8 vCPUs (AMD EPYC).", "RPBE single point of a molecule in our DFT code, with a search for lower electronic states (4 atoms): 7 s on 8 vCPUs (AMD EPYC).", "HSE06-D3(BJ) single point of a molecule in our DFT code, with a search for lower electronic states (4 atoms): 12 s on 8 vCPUs (AMD EPYC).", "rev-vdW-DF2 single point in our DFT code, with a search for lower electronic states (158 atoms): 137 s on 16 vCPUs (AMD EPYC).", "RPBE single point in our DFT code, with a search for lower electronic states (158 atoms): 154 s on 16 vCPUs (AMD EPYC).", "HSE06-D3(BJ) single point in our DFT code, with a search for lower electronic states (158 atoms): 36 s on one H200.", "rev-vdW-DF2 single points on 3 structures in our DFT code, with a search for lower electronic states (162 atoms): 789 s on 16 vCPUs (AMD EPYC).", "RPBE single points on 3 structures in our DFT code, with a search for lower electronic states (162 atoms): 759 s on 16 vCPUs (AMD EPYC).", "HSE06-D3(BJ) single points on 3 structures in our DFT code, with a search for lower electronic states (162 atoms): 108 s on one H200.", "r²SCAN+rVV10 force constants by finite differences in our DFT code, 4 runs (158 to 162 atoms): 738 to 3,117 s each on 16 vCPUs (AMD EPYC, Intel Xeon).", "r²SCAN+rVV10 force constants by finite differences in our DFT code (4 atoms): 38 s on 8 vCPUs (AMD EPYC).", "single points of a molecule or a capped cluster in HSE06-D3(BJ), ωB97M-V, r²SCAN+rVV10, in a triple-zeta basis, in our DFT code, 2 runs (4 to 21 atoms): 3 to 55 s each on 8 vCPUs (AMD EPYC).", "single points of a molecule or a capped cluster in HSE06-D3(BJ), ωB97M-V, r²SCAN+rVV10, in a triple-zeta basis, in our DFT code, 3 runs (25 atoms): 36 to 50 s each on 16 vCPUs (AMD EPYC)."]}